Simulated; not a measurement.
{"formula": "Ba3AgTe2O9", "space_group": "P-3m1", "property": "orbital make-up of the electronic states", "method": {"name": "r²SCAN, with Löwdin's projections of the states", "program": "our DFT code", "known_error": "In our tests on 61 crystals, our DFT code and VASP agreed within 0.05 eV on a centre and 1 point on a share nine times in ten, but another choice of orbitals often changes a share by 10 to 60% of itself, and typically moves a centre by 0.1 eV, or by 0.3 for an early metal's d and 0.7 for a metal's p."}, "notes": ["Our DFT code projects the states on free atoms' orbitals, made orthogonal by Löwdin's method, and our own script averages over energy, so counts and shares are approximate.", "A shell's centre is the mean energy of the middle 80% of its filled states, over all its element's atoms, and its marks are the means around their 10% and 90% points. Its count includes its share of the bonds, so a formally empty shell has one too.", "What a shell has below the lowest energy that is counted, as in the 2s bands of N, O and F, is left out, so its count can be short.", "Energies are from the Fermi level, and states are counted down to −12 eV, or −17 for Ba 5p and Te 5s. A shell may have gaps between its marks, so its centre is a mean and needn't be a level. Weight in a distant band can pull a mark far out, and the centre too.", "Densities of states are of both spins, and are converged to about 5%, except beside narrow peaks and in dips. Those at the Fermi level are averaged over about 0.1 eV, so beside a steep edge they take in its tail.", "The rest of the states lies in shells that aren't named, such as most elements' outer s, or in no orbital, as between the atoms. Most metals' empty p shells aren't projected on, so their neighbours' counts and shares take in part of that weight.", "The empty d shell of Ba is projected on for the shares, and not for the counts.", "The d shell of Ba is wide enough to take in part of the neighbours' states, so its weight at the Fermi level can be too high.", "These states are calculated without spin–orbit coupling, which would split Ba 5p and Te 5p."], "values": {"filled_shells": {"Ag 4d": {"electrons_per_atom": 9.7, "centre_eV": -2.8, "lower_mark_eV": -4.9, "upper_mark_eV": -1.3}, "Ba 5p": {"electrons_per_atom": 5.9, "centre_eV": -12.65, "lower_mark_eV": -12.9, "upper_mark_eV": -12.0}, "Te 5s": {"electrons_per_atom": 1.0, "centre_eV": -10.01, "lower_mark_eV": -12.5, "upper_mark_eV": -1.5}, "Te 5p": {"electrons_per_atom": 1.4, "centre_eV": -6.69, "lower_mark_eV": -8.0, "upper_mark_eV": -3.2}, "O 2p": {"electrons_per_atom": 5.1, "centre_eV": -3.86, "lower_mark_eV": -6.8, "upper_mark_eV": -2.2}}, "states_at_the_fermi_level_per_eV_per_atom": 0.059, "mean_states_per_eV_per_atom_in_ranges_from_the_fermi_level": {"−1.5 to 0 eV": 0.13, "−0.3 to 0 eV": 0.053, "0 to 0.3 eV": 0.069, "0 to 1.5 eV": 0.046}, "shares_at_the_fermi_level_percent": {"O 2p": 48, "Te 5s": 22, "Te 5p": 13, "Ag 4d": 7, "Ba 5d": 1, "the rest": 10}, "states_at_the_fermi_level_per_eV_per_atom_of_its_element": {"Ag 4d": 0.063, "Ba 5d": 0.002, "Te 5s": 0.095, "Te 5p": 0.055, "O 2p": 0.047}}, "structure": {"cell": {"a": 5.954, "c": 7.386}, "sites": [["Ag", "1a", 0, 0, 0], ["Ba", "1b", 0, 0, 0.5], ["Ba", "2d", "1/3", "2/3", 0.1589], ["Te", "2d", "1/3", "2/3", 0.6676], ["O", "3f", 0.5, 0, 0.5], ["O", "6i", 0.1783, 0.8217, 0.8085]], "relaxed_in": "r²SCAN", "starting_structure": "a calculated one from the Alexandria database"}, "ground_state": {"method": "r²SCAN", "program": "our DFT code", "energy_above_hull_meV_per_atom": 59, "magnetic_order": "none"}, "notes_on_the_results": {"notes": ["Within 1.5 eV of the Fermi level the density of states, per eV and atom and averaged over about 0.1 eV, is highest (0.44) at −1.20 eV. It stays above half of that from −1.33 to −1.02 eV. Within 1.5 eV of the Fermi level it is lowest (0.008) at +1.30 eV."]}, "run_times": {"this_property": ["Our DFT code, r²SCAN single point with density of states, 2 runs (15 atoms, 245 k-points, 1,521-point k-mesh for the density of states): 24 to 32 s each on 16 vCPUs (AMD EPYC).", "Of these, the runs added for the analysis of the shells (methods run: r²SCAN) used 8.5 vCPU-minutes.", "Of these, the runs added for the analysis of the Fermi level (methods run: r²SCAN) used 6.4 vCPU-minutes.", "A calculation may also rest on runs that weren't added for it."]}}